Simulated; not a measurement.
{"formula": "SrNp(PO4)2", "space_group": "Cmce", "property": "band gap", "method": {"name": "HSE06, without phonons or spin–orbit coupling", "program": "dft", "known_error": "We have no test on such magnets, and in our tests on four magnetic dioxides of actinides HSE06 missed the measured gap by 0.3 eV on average."}, "notes": ["Spin–orbit coupling, which is left out, splits a partly filled f shell, and may change this gap markedly.", "Coordinates of k are in the reciprocal axes of the conventional cell.", "The remaining notes are on the crystal's structure and ground state.", "A partly filled 5f shell has several states in r²SCAN, and a calculation can end in one that is up to 0.1 eV per atom above the lowest, with another gap and another ranking of the magnetic orders.", "The ground state's moments on neptunium are the spins alone, without the orbital moments that spin–orbit coupling brings. The real moments on neptunium, and their order, may be quite different, or they may vanish.", "r²SCAN puts the filled 5f levels of neptunium too high and the empty ones too low, so the real gap may be much wider than r²SCAN's, as it was by 1.5 to 2 eV in our tests of three dioxides.", "r²SCAN can choose the wrong magnetic order, or give one to a crystal that really has none."], "caution": "The crystal's structure or ground state is in some doubt; see the notes after the results.", "structure": {"cell": {"a": 10.539, "b": 8.953, "c": 13.3}, "sites": [["Sr", "8e", 0.25, 0.0184, 0.25], ["Np", "8f", 0, 0.2272, 0.0932], ["P", "8d", 0.2739, 0, 0], ["P", "8f", 0, 0.1802, 0.8182], ["O", "8f", 0, 0.008, 0.8127], ["O", "8f", 0, 0.234, 0.9269], ["O", "16g", 0.116, 0.2369, 0.7587], ["O", "16g", 0.1424, 0.0821, 0.5772], ["O", "16g", 0.1911, 0.105, 0.0637]], "relaxed_in": "r²SCAN", "starting_structure": "a calculated one from the Materials Project"}, "values": {"band_gap_eV": 3.81, "gap_type": "indirect", "valence_top_at": "zone-boundary point k = (1, 0, 0)", "conduction_bottom_at": "Γ", "least_direct_gap_eV": 3.85, "least_direct_gap_at": "Γ", "band_gap_with_spin_orbit_eV": null}, "ground_state": {"method": "r²SCAN", "program": "dft", "energy_above_hull_meV_per_atom": 0, "band_gap_eV": 1.59, "band_gap_with_spin_orbit_eV": 1.4, "magnetic_order": "antiferromagnetic", "kind_of_order_is_decided_in_this_method": false}, "notes_on_the_results": {"notes": ["HSE06 with spin–orbit coupling isn't set up here for magnets. The change that the coupling makes in r²SCAN would leave a gap of 3.62 eV, but what it does to this partly filled shell there needn't hold in HSE06.", "The remaining notes are on the crystal's structure and ground state.", "The magnetic order is undecided, since the lowest states are too close to rank with confidence.", "The gap depends on the order: in r²SCAN and on the same k-points, another state, with a net moment of 1.5 μB per formula unit, has a gap that is 0.10 eV narrower.", "The ground state's band edges weren't searched for again with spin–orbit coupling, so its gap with that may be too wide."]}, "run_times": {"this_property": ["HSE06 single point with band energies, 2 runs (48 atoms, 16 k-points, bands at 5 k-points, spin-polarised): 9.2 to 12 min each on 32 vCPUs (AMD EPYC).", "PBEsol+U single point, 2 runs (48 atoms, 8 k-points, spin-polarised): 77 s to 2.0 min each on 4 vCPUs (AMD EPYC).", "PBEsol+U search for the lowest filling of the orbitals (48 atoms, 8 k-points, spin-polarised, light settings): 5.2 min on 4 vCPUs (AMD EPYC).", "Together these used 12 vCPU-hours."]}}